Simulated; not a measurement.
{"formula": "GdAg2In", "space_group": "Fm-3m", "property": "phonon spectrum", "method": {"name": "harmonic phonons by finite displacements in r²SCAN", "program": "The DFT code for the forces and phonopy 4.13 for the interpolation, with our own scripts for the force constants and sums", "known_error": "In our tests on crystals that r²SCAN makes magnetic metals, the highest optical frequency at Γ, without any longitudinal shift, was typically 4% from the measured one and at worst 19% (12 crystals), but it gave a stable ferromagnet (hcp Co) a large imaginary mode in two programs."}, "notes": ["The force constants are from frozen waves at 8 distinct wavevectors, on a superlattice that is at least 13 Å across. The softest waves were calculated again with more k-points.", "Its magnetic state has less symmetry than its space group, as has any distortion that comes with it, which can split modes, and where it makes two kinds of one named point, the softer is listed.", "The electrons are smeared by 0.15 eV, which weakens any anomaly that comes from the Fermi surface.", "The sums over the modes are given whether or not the crystal survives to each temperature, and leave out anharmonicity, thermal expansion, the electrons' part and the spins' part.", "The k-points can move a metal's low modes far: in our tests a denser mesh raised one by half in one metal, and made a large imaginary one real in another.", "An instability that the Fermi surface causes between the calculated wavevectors could be missed, as could a weak one to a uniform strain.", "The Debye temperature is that of a Debye spectrum with the same mean frequency, and can lie far from the usual one, which rests on the sound waves.", "The dispersion's lines are in the reciprocal axes of the conventional cell, and run from Γ up to the wave that doubles the primitive cell. A point with * is interpolated, which is least sure for the lowest branches, and can make a real mode imaginary. The moments make some equivalent directions unlike. Each line is only one of those, and its indices don't say which.", "The remaining notes are on the crystal's structure and ground state.", "r²SCAN can choose the wrong magnetic order in a metal."], "values": {"has_imaginary_modes": false, "highest_frequency_cm-1": 145, "optical_frequencies_at_gamma_cm-1": [89, 89, 89, 106, 106, 106, 130, 130, 131], "frequencies_at_zone_boundary_cm-1": {"X": [17, 18, 84, 88, 89, 89, 92, 93, 94, 121, 144, 145], "L": [47, 47, 64, 68, 68, 76, 113, 115, 115, 129, 133, 133]}, "dispersion_cm-1": {"(ζ, 0, 0)": {"ζ = 0": [0, 0, 0, 89, 89, 89, 106, 106, 106, 130, 130, 131], "ζ = 1/4*": [23, 23, 39, 79, 79, 89, 105, 109, 109, 127, 133, 133], "ζ = 1/2": [36, 37, 68, 68, 69, 89, 99, 109, 109, 123, 138, 138], "ζ = 3/4*": [26, 27, 77, 77, 86, 86, 91, 103, 103, 122, 143, 143], "ζ = 1": [17, 18, 84, 88, 89, 89, 92, 93, 94, 121, 144, 145]}, "(ζ, ζ, 0)": {"ζ = 0": [0, 0, 0, 89, 89, 89, 106, 106, 106, 130, 130, 131], "ζ = 1/4*": [22, 32, 55, 73, 75, 90, 106, 109, 110, 129, 130, 134], "ζ = 1/2": [32, 47, 49, 76, 89, 89, 104, 104, 109, 129, 134, 135], "ζ = 3/4*": [27, 44, 67, 71, 85, 89, 93, 97, 114, 129, 138, 140], "ζ = 1": [17, 18, 84, 88, 89, 89, 92, 93, 94, 121, 144, 145]}, "(ζ, ζ, ζ)": {"ζ = 0": [0, 0, 0, 89, 89, 89, 106, 106, 106, 130, 130, 131], "ζ = 1/8*": [17, 17, 37, 79, 86, 86, 108, 108, 109, 130, 131, 131], "ζ = 1/4*": [31, 31, 58, 78, 79, 79, 105, 111, 111, 130, 132, 132], "ζ = 3/8*": [42, 42, 57, 72, 72, 88, 104, 114, 114, 130, 133, 133], "ζ = 1/2": [47, 47, 64, 68, 68, 76, 113, 115, 115, 129, 133, 133]}}, "density_of_states": {"bin_width_cm-1": 10, "percent_of_modes": [0, 0, 2, 8, 6, 6, 3, 10, 14, 6, 13, 6, 6, 17, 2]}, "mean_frequency_cm-1": 91, "mean_frequency_by_element_cm-1": {"Gd": 101, "Ag": 83, "In": 97}, "debye_temperature_of_the_mean_frequency_K": 175, "widest_gap_cm-1": 0, "zero_point_energy_meV_per_atom": 16.9, "vibrational_free_energy_meV_per_atom": {"50 K": 15, "100 K": 7, "200 K": -26, "298 K": -70, "600 K": -250, "1000 K": -549}, "vibrational_entropy_J_per_K_mol_atoms": {"50 K": 9.6, "100 K": 22.4, "200 K": 38.3, "298 K": 47.9, "600 K": 65.2, "1000 K": 77.9}, "isochoric_heat_capacity_J_per_K_mol_atoms": {"50 K": 14.6, "100 K": 21.4, "200 K": 24.0, "298 K": 24.5, "600 K": 24.8, "1000 K": 24.9}, "isochoric_specific_heat_at_298_K_J_per_g_K": 0.201, "mean_on_site_force_constant_N_per_m": {"Gd": 110, "Ag": 50, "In": 68}, "rms_displacement_along_one_axis_at_298_K_Å": {"Gd": 0.109, "Ag": 0.137, "In": 0.101}, "rms_displacement_along_one_axis_at_0_K_Å": {"Gd": 0.038, "Ag": 0.048, "In": 0.041}}, "structure": {"cell": {"a": 6.994}, "sites": [["Gd", "4a", 0, 0, 0], ["Ag", "8c", 0.25, 0.25, 0.25], ["In", "4b", 0.5, 0.5, 0.5]], "relaxed_in": "r²SCAN", "starting_structure": "a measured one from the Crystallography Open Database"}, "ground_state": {"method": "r²SCAN", "program": "dft", "energy_above_hull_meV_per_atom": 0, "magnetic_order": "antiferromagnetic"}, "notes_on_the_results": {"notes": ["The zone's boundary is listed only where a wave doubles the cell. The softest mode there has 65% of its kinetic energy on Ag and 28% on Gd, and moves the atoms mostly across the wavevector. Ag moves furthest.", "The spectrum has no gap wider than 6 cm⁻¹.", "The forces are those of its calculated antiferromagnetic order at 0 K."]}, "run_times": {"this_property": ["r²SCAN single point, 41 runs (spin-polarised): from 9 s (8 atoms, 864 k-points) to 17 min (32 atoms, 216 k-points) on 16 vCPUs, summing to 3.5 h.", "phonopy, phonon spectrum and thermal properties from given force constants (4 atoms): 2 s on 4 vCPUs (AMD EPYC).", "phonopy, phonon density of states from given force constants (4 atoms): 2 s on 4 vCPUs (AMD EPYC).", "phonopy, phonon dispersion from given force constants (4 atoms): 2 s on 4 vCPUs (AMD EPYC).", "Together these used 56 vCPU-hours."]}}